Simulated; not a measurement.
{"formula": "NaAmS2", "space_group": "R-3m", "property": "optical response and colour of a metal", "method": {"name": "r²SCAN", "program": "dft", "known_error": "In our tests on 21 metals, its reflectance near 633 nm missed the measured one by 4 percentage points in the median, but by 19 to 28 in copper, TiN and AuAl₂, and in an earlier test by 38 in VN."}, "notes": ["The spectrum is that of independent particles, without local fields or spin–orbit coupling. The free electrons' damping isn't calculated, but taken as 0.1 eV. The transitions between bands are smeared by 0.1 eV, and their lifetimes, which would smooth peaks and dips, are left out.", "A reflectance is a flat surface's at normal incidence, and the colour is that of its mirror reflection in daylight. They and ε are means over polarisations. The film is free-standing and has that mean ε, and the sunlight is AM1.5G. The sphere is far smaller than the wavelength, and a value for a range is a mean over photon energy.", "These are the figures of the magnetic order that is given, and can change much with that order. The plasma energy and colour can be far off if the moments are false. Correlation, which makes the electrons of a narrow f band heavier, is left out, so the real plasma energies are probably lower. r²SCAN misplaces the f levels of Am, so the transitions from or to them are unreliable.", "The lowest plasmon is taken as the first energy at which ε₁ rises through zero with an ε₂ under 2, or under 5 if that zero is sharp. The strongest peak of energy loss can lie far higher.", "The remaining notes are on the crystal's structure and ground state.", "Nearly all the compounds of Am from which the hull is built are copies of like elements' compounds, so a missing competing phase is likelier than usual.", "A partly filled 5f shell has several states in r²SCAN, and a calculation can end in one that is up to 0.1 eV per atom above the lowest, with another gap and another ranking of the magnetic orders. In our tests against measurement, r²SCAN bound trivalent americium too weakly, by about 0.8 eV for each Am atom, and tetravalent by 0.4. So it can make americium divalent where it really isn't.", "The ground state's moments on americium are the spins alone, without the orbital moments that spin–orbit coupling brings. In trivalent americium, the usual kind, the orbital moment cancels the spin, so americium may really have no moment.", "r²SCAN puts the filled 5f levels of americium too high and the empty ones too low, which can close a gap, and then makes its magnetic order unreliable.", "r²SCAN can give a metal moments that are too large, or that the real one lacks, and can choose the wrong order."], "values": {"unscreened_plasma_energy_of_free_electrons_eV": 1.64, "least_unscreened_plasma_energy_over_polarisations_eV": 0.82, "polarisation_of_plasmon_and_onset": "across c", "lowest_plasmon_eV": 1.01, "interband_onset_eV": null, "width_of_clear_window_above_plasmon_eV": 0.0, "reflectance_percent": {"450 nm": 21, "550 nm": 24, "633 nm": 21, "650 nm": 20}, "permittivity_at_633_nm": {"ε1": 7.4, "ε2": 0.84}, "interband_ε2": {"0.5 eV": 4.0, "0.75 eV": 5.6, "1 eV": 1.1, "1.25 eV": 0.78, "1.5 eV": 0.21, "2 eV": 1.2, "3 eV": 2.8, "5 eV": 4.9}, "colour_CIELAB": {"L*": 56, "a*": -5, "b*": 4, "C*": 7}, "sunlight_absorbed_by_an_opaque_piece_percent": 80, "daylight_through_a_10_nm_film_percent": 67, "width_of_hyperbolic_range_eV": 0.07, "absorption_of_a_small_sphere_in_water_um2_per_um3": {"400 to 700 nm": 8.6, "700 to 1350 nm": 3.6}, "mean_interband_ε2_from_800_to_2500_nm": 2.5}, "structure": {"cell": {"a": 4.099, "c": 19.535}, "sites": [["Na", "3a", 0, 0, 0], ["Am", "3b", 0, 0, 0.5], ["S", "6c", 0, 0, 0.2431]], "relaxed_in": "r²SCAN", "starting_structure": "a guess, made by putting other elements into another crystal's structure, with its cell estimated from like compounds, by learned potentials and a fit to DFT's volumes"}, "ground_state": {"method": "r²SCAN", "program": "dft", "energy_above_hull_meV_per_atom": 0, "magnetic_order": "ferromagnetic"}, "notes_on_the_results": {"notes": ["The free electrons' plasma energy is 1.64 eV (1.9 across c and 0.8 along c). The plasmon is given for light polarised across c, where the crystal conducts best. With the transitions between bands, the lowest plasmon lies at 1.01 eV, where that polarisation's ε₁ rises through zero and ε₂, with the free electrons' part, is 1.8. By axis, the lowest plasmons are: 1.01 eV across c and none under 8 eV (a zero at 0.31 eV is too damped) along c.", "Up to 8 eV, the mean ε₂ of the transitions between bands has local peaks of 6.1 at 0.7 eV, 4.2 at 2.5 eV, 5.5 at 4.8 eV and 5.6 at 5.6 eV. For light polarised across c, the ε₂ of the transitions between bands is already over 1 at 0.3 eV, the lowest energy that is looked at, so no onset is given. But it falls under 1 higher up. Counting only energies below 5 eV, it stays there longest from 1.28 eV, and that stretch ends at 1.94 eV. It is over 1 at the plasmon, so no clear window, in which it would stay under 1, opens there.", "At 633 nm, depending on the polarisation, it reflects 24% across c and 17% along c, a contrast of 7 points.", "Between 0.5 and 5 eV, a small sphere of it in water absorbs with its most prominent peak at 0.92 eV, where its cross-section for each volume is 18 μm² per μm³ and ε is −2.1 + 3.1i for the polarisation that absorbs most. By 5 eV that cross-section has risen further, to 29. The sphere's plasmon needs ε₁ near −3.5 and a small ε₂.", "From 0.37 eV to 0.44 eV the crystal is hyperbolic: ε₁ is negative for one polarisation and positive for another, and in both larger in size than ε₂. The loss matters least at 0.40 eV, where ε is −14 + 8.2i across c and 2.5 + 1.4i along c. Its lower end is set by the positive ε₁, and just beyond it ε is 1.6 + 1.6i along c. Its upper end is set by the negative ε₁, and just beyond it ε is −7.3 + 7.5i across c."]}, "run_times": {"this_property": ["r²SCAN single point with independent-particle optics (4 atoms, 2,704 k-points, 40 empty bands, k·p interpolation between the k-points, spin-polarised): 2.1 min on 16 vCPUs (AMD EPYC)."]}}